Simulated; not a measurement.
{"formula": "V2Rh5Pt", "space_group": "Amm2", "property": "Bader charges", "method": {"name": "r²SCAN, with Bader's analysis of the density", "program": "our DFT code", "known_error": "In our tests on over 100 crystals, our DFT code's and VASP's mean charges of an element differed by 0.01 e in the median, and by about 0.3 e at most, in perchlorates, where our DFT code's match a calculation with all the electrons."}, "notes": ["Sites are numbered by element in the order of the structure's list, and are given only where an element's atoms differ by 0.05 e or more.", "A Bader charge is not an oxidation state: in a salt it's usually smaller, and in an alloy it also counts how the atoms share the space.", "Our own script averages the atoms' charges, and gives any maximum of the density on a bond between two like atoms of a non-metal or metalloid to those atoms.", "Electrons between the atoms, as in an electride, count as an atom's unless the density has a maximum there.", "The values leave out spin–orbit coupling."], "values": {"mean_charges_e": {"V": 1.31, "Rh": -0.37, "Pt": -0.77}, "charges_of_unlike_sites_e": {"Rh1": -0.42, "Rh2": -0.36, "Rh3": -0.36}, "mean_basin_volumes_Å3": {"V": 9.0, "Rh": 14.8, "Pt": 16.9}}, "structure": {"cell": {"a": 4.297, "b": 5.418, "c": 9.344}, "sites": [["V", "2a", 0, 0, 0], ["V", "2b", 0.5, 0, 0.328], ["Rh", "2a", 0, 0, 0.495], ["Rh", "4d", 0, 0.2463, 0.245], ["Rh", "4e", 0.5, 0.2496, 0.0784], ["Pt", "2b", 0.5, 0, 0.8304]], "relaxed_in": "r²SCAN", "starting_structure": "a calculated one from the Open Quantum Materials Database"}, "ground_state": {"method": "r²SCAN", "program": "our DFT code", "energy_above_hull_meV_per_atom": 0, "magnetic_order": "none"}, "run_times": {"this_property": ["Our DFT code, r²SCAN single point with Bader charges (8 atoms, 864 k-points): 59 s on 4 vCPUs (AMD EPYC)."]}}